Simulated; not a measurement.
{"formula": "CaBi2SnO6", "space_group": "R3", "property": "electronic permittivity and Born charges", "method": {"name": "HSE06 perturbation theory, with the ions held, on the structure from r²SCAN", "program": "dft", "known_error": "In our tests of HSE06 on 19 crystals without moments, the electronic permittivity was typically 2% from the measured one, and at worst 35% too low."}, "notes": ["The indices and the reflectance, at normal incidence, hold well below the gap and above the vibrations, and the polarisability is by Clausius and Mossotti's relation. A single permittivity is a mean over directions, and the single index and the reflectance follow from the mean electronic permittivity. The principal indices are listed lowest first, and the birefringence is their spread.", "Tensors have x along a and y in the plane of a and b, and a Born tensor is that of the atom at its site's listed position, with a row for each direction of the field. An element's sites are numbered in the structure's order.", "The structure's stability wasn't tested in HSE06.", "The values leave out spin–orbit coupling.", "The remaining notes are on the crystal's structure and ground state.", "With spin–orbit coupling a gap in r²SCAN is usually too narrow, so it needn't be nearer the real one than the gap without."], "structure": {"cell": {"a": 5.89, "c": 14.804}, "sites": [["Ca", "3a", 0, 0, 0], ["Bi", "3a", 0, 0, 0.2175], ["Bi", "3a", 0, 0, 0.717], ["Sn", "3a", 0, 0, 0.5082], ["O", "9b", 0.0111, 0.4187, 0.7793], ["O", "9b", 0.033, 0.7551, 0.6069]], "relaxed_in": "r²SCAN", "starting_structure": "a calculated one from the Alexandria database"}, "values": {"electronic_permittivity": 4.77, "refractive_index": 2.18, "principal_refractive_indices": [2.149, 2.2, 2.2], "birefringence": 0.051, "reflectance_below_the_gap": 0.138, "electronic_polarisability_Å3_per_formula_unit": 19.7, "electronic_permittivity_tensor": [[4.84, 0, 0], [0, 4.84, 0], [0, 0, 4.62]], "born_charges_e": [{"site": "Ca", "mean": 2.48, "tensor": [[2.53, 0.07, 0], [-0.07, 2.53, 0], [0, 0, 2.36]]}, {"site": "Bi1", "mean": 4.57, "tensor": [[4.9, -0.54, 0], [0.54, 4.9, 0], [0, 0, 3.93]]}, {"site": "Bi2", "mean": 4.41, "tensor": [[4.27, 0.51, 0], [-0.51, 4.27, 0], [0, 0, 4.71]]}, {"site": "Sn", "mean": 3.93, "tensor": [[4.0, 0.15, 0], [-0.15, 4.0, 0], [0, 0, 3.79]]}, {"site": "O1", "mean": -2.59, "tensor": [[-2.67, -0.28, 0.17], [-0.46, -2.75, -0.83], [0.32, -0.81, -2.36]]}, {"site": "O2", "mean": -2.54, "tensor": [[-1.96, 0.01, -0.06], [0.31, -3.08, -1.01], [-0.25, -0.78, -2.56]]}]}, "ground_state": {"method": "r²SCAN", "program": "dft", "energy_above_hull_meV_per_atom": 39, "magnetic_order": "none"}, "notes_on_the_results": {"notes": ["The remaining notes are on the crystal's structure and ground state.", "Without spin–orbit coupling, a wide gap in r²SCAN of an oxide of Bi is typically within about 10% of the measured edge of absorption."]}, "run_times": {"this_property": ["HSE06 single point (10 atoms, 16 k-points): 6 s on 16 vCPUs (Intel Xeon).", "HSE06 DFPT permittivity and Born charges with their ground state (10 atoms, 16 k-points, further k-points of its own for the field's response): 35 s on 16 vCPUs (Intel Xeon).", "Together these used 11 vCPU-minutes."]}}